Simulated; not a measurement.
{"formula": "Ta3N5", "space_group": "Cmcm", "property": "lattice thermal conductivity", "of": {"temperature_K": 300}, "method": {"name": "the phonons' Boltzmann equation with three-phonon, four-phonon and isotope scattering, and wave-like tunnelling between branches, on forces from r²SCAN", "program": "The DFT code, phono3py 4.13 and FourPhonon 1.3, with our own scripts for the force constants", "known_error": "In our test of r²SCAN near 300 K on 44 crystals that are bonded in three dimensions, it lay typically 13% above single crystals' measured values and 50% above polycrystals', and one in ten was off by a factor of 2."}, "notes": ["The conductivity is a mean over directions, for the perfect lattice as it is at 0 K, whether or not that survives to this temperature.", "The force constants were fitted to the forces in 86 randomly displaced supercells, with Born charges found by perturbation theory with r²SCAN.", "The strongest bonds set the cubic forces' share, which says little of a loosely held atom.", "The carriers' medians are weighted by the heat that each mode carries, and that of the free path needn't be the product of the other two. These medians follow whichever modes still carry the heat, so more scattering can raise them.", "Branches are counted from the lowest at each wavevector.", "The phonons' mesh has 550 wavevectors, and a listed mode's share of the heat is that of all its equivalent wavevectors together. The modes nearest Γ also stand for the longer waves that the mesh misses, so their shares, and those of the lowest frequencies, depend on the mesh.", "Tunnelling between branches is in the conductivity, and is left out of the shares of the heat and of the medians. Tunnelling isn't calculated again for any figure in grains, with one isotope or without four-phonon scattering.", "The grains' walls are taken to scatter every phonon.", "Wavevectors q are in the reciprocal axes of the conventional cell.", "The values leave out spin–orbit coupling.", "The remaining notes are on the crystal's structure and ground state.", "The gap in r²SCAN is typically 20 to 30% too narrow, by our tests."], "structure": {"cell": {"a": 3.873, "b": 10.261, "c": 10.296}, "sites": [["Ta", "4c", 0, 0.1968, 0.25], ["Ta", "8f", 0, 0.1333, 0.56], ["N", "4c", 0, 0.763, 0.25], ["N", "8f", 0, 0.047, 0.1188], ["N", "8f", 0, 0.3079, 0.0741]], "relaxed_in": "r²SCAN", "starting_structure": "a measured one from the Crystallography Open Database"}, "values": {"conductivity_W_per_m_K": 14, "conductivity_by_axis_W_per_m_K": {"a": 17, "b": 11, "c": 14}, "isotopically_pure_conductivity_W_per_m_K": 14, "conductivity_in_100_nm_grains_W_per_m_K": 7.4, "lattice_thermal_diffusivity_mm2_per_s": 5.9, "isochoric_heat_capacity_MJ_per_m3_K": 2.34, "heat_carriers": {"median_free_path_nm": 77, "median_speed_km_per_s": 3.0, "median_lifetime_ps": 26, "percent_of_heat_capacity_that_carries_half_the_heat": 0.87}, "frequency_below_which_heat_is_carried_cm-1": {"50%": 62, "90%": 183}, "percent_of_heat_by_frequency_cm-1": {"0 to 50": 40, "50 to 100": 29, "100 to 150": 12, "150 to 200": 10, "200 to 250": 2, "250 to 300": 1, "300 to 350": 1, "350 to 400": 1, "over 400": 4}, "percent_of_heat_by_branch": {"1": 28, "2": 20, "3": 17, "4": 3, "5": 4, "6": 0, "7 to 48": 29}, "modes_that_carry_the_most_heat": [{"branch": 1, "at": "q = (1/11, 0, 0)", "equivalent_wavevectors": 2, "frequency_cm-1": 20, "speed_km_per_s": 2.7, "lifetime_ps": 470, "percent_of_heat": 4.0}, {"branch": 1, "at": "q = (0, 1/5, 0)", "equivalent_wavevectors": 2, "frequency_cm-1": 16, "speed_km_per_s": 2.5, "lifetime_ps": 570, "percent_of_heat": 3.1}, {"branch": 1, "at": "q = (0, 1/5, 1/5)", "equivalent_wavevectors": 4, "frequency_cm-1": 28, "speed_km_per_s": 3.1, "lifetime_ps": 180, "percent_of_heat": 3.0}, {"branch": 2, "at": "q = (0, 0, 1/5)", "equivalent_wavevectors": 2, "frequency_cm-1": 23, "speed_km_per_s": 3.5, "lifetime_ps": 240, "percent_of_heat": 2.8}, {"branch": 3, "at": "q = (0, 1/5, 0)", "equivalent_wavevectors": 2, "frequency_cm-1": 43, "speed_km_per_s": 6.4, "lifetime_ps": 72, "percent_of_heat": 2.7}, {"branch": 2, "at": "q = (1/11, 1/5, 1/5)", "equivalent_wavevectors": 8, "frequency_cm-1": 40, "speed_km_per_s": 3.1, "lifetime_ps": 77, "percent_of_heat": 2.4}, {"branch": 3, "at": "q = (1/11, 1/5, 0)", "equivalent_wavevectors": 4, "frequency_cm-1": 62, "speed_km_per_s": 5.9, "lifetime_ps": 36, "percent_of_heat": 2.3}, {"branch": 3, "at": "q = (1/11, 0, 1/5)", "equivalent_wavevectors": 4, "frequency_cm-1": 66, "speed_km_per_s": 6.1, "lifetime_ps": 30, "percent_of_heat": 2.0}], "heat_capacity_weighted_anharmonic_linewidth_percent_of_frequency": 1.9, "cubic_forces_at_classical_thermal_displacements_percent_of_harmonic": 12, "four_phonon_percent_of_heat_carrying_phonons_scattering": 5, "tunnelling_percent_of_conductivity": 3}, "ground_state": {"method": "r²SCAN", "program": "dft", "energy_above_hull_meV_per_atom": 0, "magnetic_order": "none"}, "notes_on_the_results": {"notes": ["The conductivity would be 6% higher without four-phonon scattering, and unchanged in the relaxation-time approximation.", "Our own correction for the longest sound waves, which phono3py's mesh samples poorly, gives 15% of the conductivity.", "A separate calculation of its harmonic spectrum, by frozen waves, found no imaginary mode at its own wavevectors."]}, "run_times": {"this_property": ["Drawing of randomly displaced supercells: 2 s on 4 vCPUs (AMD EPYC).", "r²SCAN single point, 90 runs: from 8 s (48 atoms, 12 k-points) to 61 s (80 atoms, 12 k-points) on 16 vCPUs, summing to 30 min.", "r²SCAN DFPT permittivity and Born charges with their ground state (16 atoms, 80 k-points, 448-point k-mesh for the field's response in a reduced basis): 2.2 min on 16 vCPUs (AMD EPYC).", "phono3py and FourPhonon, phonon Boltzmann transport with three-phonon scattering and randomly sampled four-phonon processes, after a fit of force constants to given forces (16 atoms, 550 three-phonon q-points): 3.8 min on 16 vCPUs (Intel Xeon).", "Together these used 9.7 vCPU-hours."]}}